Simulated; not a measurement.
{"series": "H, at the dangling bond that H109 leaves in a stack of SiO₂ on Si(001) (model 3), and in stacks of the same bonding, by the channel's share of Ge", "what_changes": "the channel's share of Ge", "about": "These values are gathered from the members' own records, and the series may have further members that aren't given here. A pair of members is compared in the methods that have both. The methods disagree on it if two put it in opposite orders, each by more than any stated margin, and it's otherwise too close to tell if one is within that margin. Signs are counted likewise. A percentage is null where the mean size is within the margin. Agreement between methods doesn't show that they're right.", "quantities": [{"quantity": "the binding energy against the free atoms or radicals, in eV, with the Fermi level at mid-gap in the material that each member names", "methods_and_checks": [{"for": ["0%: a dangling bond on Si, backed by three Si (a model of the Pb1 centre), with Si"], "about": "Plane-wave PAW DFT, with waves that fade out about a cutoff of 510 eV and end at 561, the one k-point (¼, ¼, ¼) and 0.01 eV of Gaussian smearing. The meta-GGA r²SCAN and the screened hybrid HSE06 each relaxed all the atoms, at a fixed lattice. The learned potential PET-MAD proposed the forms. Each defect is in its lowest held charge, and a group such as OH is whole unless a note says otherwise. A layer's band edges are calculated apart, in the same functional on a k-mesh, and lined up by the potential at its inner atoms. They are the bulk material's, and lack a thin layer's confinement, though a monolayer's are those of the lone sheet. A crystal's have r²SCAN's shift from spin–orbit coupling, which nothing else has, and a glass's lie in the tails of its bands. Against 10 measured activation energies of H₂'s reaction with dangling bonds and of the H's loss, with zero-point terms, HSE06 was 0.35 eV off on average (16% of their size). That missed our marks, but beat predicting no change between like cases. The others' mean misses were: HISS 0.36 eV (17%), r²SCAN 0.39 eV (18%). At the Si and Ge of a channel, its barriers counted from H₂ in the gas were on average 0.33 eV too low (21%), and its energies to free an H atom 0.48 eV too high (18%). Some of the measured barriers count from H₂ dissolved in the oxide, which could move that first error by 0.1 eV (6%) either way. Those are all in Si, SiGe, SiC or SiO₂, and no other material's, passivant's or step's energy was checked. r²SCAN's anharmonic X–H stretches were on average 2.6% from 12 measured ones, some of them on free surfaces. That failed our check, as it did no better between like cases than predicting no change. Against 10 measured levels of dangling bonds at Si and SiC under SiO₂, HSE06 was 0.58 eV off on average (28% of the gap). That failed our check, as it did no better between like cases than predicting no change. On Si its +1/0 levels were on average 0.31 eV too low (28%), and its 0/−1 levels 0.13 eV too high (12%). On SiC those of a C adatom over a second-layer C, which may not be the measured centre, were 2.01 eV too high (62%). Against 46 measured levels of main-group defects in bulk crystals, placed in the middle of such stacks' channels, HSE06 gave a value for 43, and was 0.13 eV off on average (7% of the gap). That missed our marks, but beat predicting no change between like cases. Against 24 measured levels of transition metals placed likewise, HSE06 was 0.18 eV off on average (13% of the gap). That passed our check. Against 9 measured levels in insulators, which are less surely assigned, HSE06 gave a value for 7, and was 0.54 eV off on average (8% of the insulator's calculated gap), mostly too low. That missed our marks, but beat predicting no change between like cases. Against 36 measured valence offsets at insulators, HSE06 was 0.73 eV off on average (36% of their size), mostly too low. That missed our marks, but beat predicting no change between like cases. HSE06's isotropic hyperfine couplings were a median of 22% from 9 measured ones. That missed our marks, but beat predicting no change between like cases. For SiO₂ on Si(001) (model 3), the HSE06 barrier for holes from Si into amorphous SiO₂, as a mean over its interfaces, is 0.69 eV (15%) under the median of 4 laboratories' measurements. For SiO₂ on Si(001) (model 3), the HSE06 barrier for electrons from the valence edge of Si into amorphous SiO₂, as a mean over its interfaces, is 0.55 eV (13%) under the median of 2 laboratories' measurements. On SiO₂ on Si(001) (model 3): The disorder of so small a cell leaves a built-in field of about 0.5 V/nm in the film, in HSE06, which shifts its levels with depth."}, {"for": ["25%: a dangling bond on Si, backed by two Si and one Ge (a model of the Pb1 centre), with Si₀.₇₅Ge₀.₂₅"], "about": "Plane-wave PAW DFT, with waves that fade out about a cutoff of 510 eV and end at 561, the one k-point (¼, ¼, ¼) and 0.01 eV of Gaussian smearing. The meta-GGA r²SCAN and the screened hybrid HSE06 each relaxed all the atoms, at a fixed lattice. The learned potential PET-MAD proposed the forms. Each defect is in its lowest held charge, and a group such as OH is whole unless a note says otherwise. A layer's band edges are calculated apart, in the same functional on a k-mesh, and lined up by the potential at its inner atoms. They are the bulk material's, and lack a thin layer's confinement, though a monolayer's are those of the lone sheet. A crystal's have r²SCAN's shift from spin–orbit coupling, which nothing else has, and a glass's lie in the tails of its bands. Against 10 measured activation energies of H₂'s reaction with dangling bonds and of the H's loss, with zero-point terms, HSE06 was 0.35 eV off on average (16% of their size). That missed our marks, but beat predicting no change between like cases. The others' mean misses were: HISS 0.36 eV (17%), r²SCAN 0.39 eV (18%). At the Si and Ge of a channel, its barriers counted from H₂ in the gas were on average 0.33 eV too low (21%), and its energies to free an H atom 0.48 eV too high (18%). Some of the measured barriers count from H₂ dissolved in the oxide, which could move that first error by 0.1 eV (6%) either way. Those are all in Si, SiGe, SiC or SiO₂, and no other material's, passivant's or step's energy was checked. r²SCAN's anharmonic X–H stretches were on average 2.6% from 12 measured ones, some of them on free surfaces. That failed our check, as it did no better between like cases than predicting no change. Against 10 measured levels of dangling bonds at Si and SiC under SiO₂, HSE06 was 0.58 eV off on average (28% of the gap). That failed our check, as it did no better between like cases than predicting no change. On Si its +1/0 levels were on average 0.31 eV too low (28%), and its 0/−1 levels 0.13 eV too high (12%). On SiC those of a C adatom over a second-layer C, which may not be the measured centre, were 2.01 eV too high (62%). Against 46 measured levels of main-group defects in bulk crystals, placed in the middle of such stacks' channels, HSE06 gave a value for 43, and was 0.13 eV off on average (7% of the gap). That missed our marks, but beat predicting no change between like cases. Against 24 measured levels of transition metals placed likewise, HSE06 was 0.18 eV off on average (13% of the gap). That passed our check. Against 9 measured levels in insulators, which are less surely assigned, HSE06 gave a value for 7, and was 0.54 eV off on average (8% of the insulator's calculated gap), mostly too low. That missed our marks, but beat predicting no change between like cases. Against 36 measured valence offsets at insulators, HSE06 was 0.73 eV off on average (36% of their size), mostly too low. That missed our marks, but beat predicting no change between like cases. HSE06's isotropic hyperfine couplings were a median of 22% from 9 measured ones. That missed our marks, but beat predicting no change between like cases. On SiO₂ on strained Si₀.₇₅Ge₀.₂₅(001): The disorder of so small a cell leaves a built-in field of about 0.5 V/nm in the film, in HSE06, which shifts its levels with depth. The alloy's order has two planes of pure Si and two of half Ge in turn, which a trend with depth will follow. The three planes beside interface 2 have no Ge."}, {"for": ["50%: a dangling bond on Si, backed by two Si and one Ge (a model of the Pb1 centre), with Si₀.₅Ge₀.₅"], "about": "Plane-wave PAW DFT, with waves that fade out about a cutoff of 510 eV and end at 561, the one k-point (¼, ¼, ¼) and 0.01 eV of Gaussian smearing. The meta-GGA r²SCAN and the screened hybrid HSE06 each relaxed all the atoms, at a fixed lattice. The learned potential PET-MAD proposed the forms. Each defect is in its lowest held charge, and a group such as OH is whole unless a note says otherwise. A layer's band edges are calculated apart, in the same functional on a k-mesh, and lined up by the potential at its inner atoms. They are the bulk material's, and lack a thin layer's confinement, though a monolayer's are those of the lone sheet. A crystal's have r²SCAN's shift from spin–orbit coupling, which nothing else has, and a glass's lie in the tails of its bands. Against 10 measured activation energies of H₂'s reaction with dangling bonds and of the H's loss, with zero-point terms, HSE06 was 0.35 eV off on average (16% of their size). That missed our marks, but beat predicting no change between like cases. The others' mean misses were: HISS 0.36 eV (17%), r²SCAN 0.39 eV (18%). At the Si and Ge of a channel, its barriers counted from H₂ in the gas were on average 0.33 eV too low (21%), and its energies to free an H atom 0.48 eV too high (18%). Some of the measured barriers count from H₂ dissolved in the oxide, which could move that first error by 0.1 eV (6%) either way. Those are all in Si, SiGe, SiC or SiO₂, and no other material's, passivant's or step's energy was checked. r²SCAN's anharmonic X–H stretches were on average 2.6% from 12 measured ones, some of them on free surfaces. That failed our check, as it did no better between like cases than predicting no change. Against 10 measured levels of dangling bonds at Si and SiC under SiO₂, HSE06 was 0.58 eV off on average (28% of the gap). That failed our check, as it did no better between like cases than predicting no change. On Si its +1/0 levels were on average 0.31 eV too low (28%), and its 0/−1 levels 0.13 eV too high (12%). On SiC those of a C adatom over a second-layer C, which may not be the measured centre, were 2.01 eV too high (62%). Against 46 measured levels of main-group defects in bulk crystals, placed in the middle of such stacks' channels, HSE06 gave a value for 43, and was 0.13 eV off on average (7% of the gap). That missed our marks, but beat predicting no change between like cases. Against 24 measured levels of transition metals placed likewise, HSE06 was 0.18 eV off on average (13% of the gap). That passed our check. Against 9 measured levels in insulators, which are less surely assigned, HSE06 gave a value for 7, and was 0.54 eV off on average (8% of the insulator's calculated gap), mostly too low. That missed our marks, but beat predicting no change between like cases. Against 36 measured valence offsets at insulators, HSE06 was 0.73 eV off on average (36% of their size), mostly too low. That missed our marks, but beat predicting no change between like cases. HSE06's isotropic hyperfine couplings were a median of 22% from 9 measured ones. That missed our marks, but beat predicting no change between like cases. For SiO₂ on strained Si₀.₅Ge₀.₅(001), the HSE06 barrier for electrons from Si₀.₅Ge₀.₅ into amorphous SiO₂, as a mean over its interfaces, is 0.70 eV (23%) under one laboratory's measurement. On SiO₂ on strained Si₀.₅Ge₀.₅(001): The disorder of so small a cell leaves a built-in field of about 0.5 V/nm in the film, in HSE06, which shifts its levels with depth."}], "members": [{"member": "0%: a dangling bond on Si, backed by three Si (a model of the Pb1 centre), with Si", "HSE06": 3.31, "HISS": 3.38, "r²SCAN": 3.32}, {"member": "25%: a dangling bond on Si, backed by two Si and one Ge (a model of the Pb1 centre), with Si₀.₇₅Ge₀.₂₅", "HSE06": 3.32, "HISS": 3.39, "r²SCAN": 3.33}, {"member": "50%: a dangling bond on Si, backed by two Si and one Ge (a model of the Pb1 centre), with Si₀.₅Ge₀.₅", "HSE06": 3.32, "HISS": 3.39, "r²SCAN": 3.33}], "agreement": {"margin": 0.05, "all methods": {"on_each_member's_sign": {"agree": 3, "disagree": 0}, "on_each_pair's_order": {"agree": 0, "disagree": 0, "too_close_to_tell": 3}}, "HISS against HSE06": {"on_each_member's_sign": {"agree": 3, "disagree": 0}, "on_each_pair's_order": {"agree": 0, "disagree": 0, "too_close_to_tell": 3}, "mean_difference": 0.07, "mean_absolute_difference_as_percent_of_the_mean_size": 2.1, "mean_absolute_difference_in_changes_between_members_as_percent_of_their_mean_size": null}, "r²SCAN against HSE06": {"on_each_member's_sign": {"agree": 3, "disagree": 0}, "on_each_pair's_order": {"agree": 0, "disagree": 0, "too_close_to_tell": 3}, "mean_difference": 0.01, "mean_absolute_difference_as_percent_of_the_mean_size": 0.3, "mean_absolute_difference_in_changes_between_members_as_percent_of_their_mean_size": null}}}, {"quantity": "the energy that passivation takes up, in eV, with atoms exchanged with their elements and the Fermi level at mid-gap in the material that each member names", "methods_and_checks": [{"for": ["0%: a dangling bond on Si, backed by three Si (a model of the Pb1 centre), with Si"], "about": "Plane-wave PAW DFT, with waves that fade out about a cutoff of 510 eV and end at 561, the one k-point (¼, ¼, ¼) and 0.01 eV of Gaussian smearing. The meta-GGA r²SCAN and the screened hybrid HSE06 each relaxed all the atoms, at a fixed lattice. The learned potential PET-MAD proposed the forms. Each defect is in its lowest held charge, and a group such as OH is whole unless a note says otherwise. A layer's band edges are calculated apart, in the same functional on a k-mesh, and lined up by the potential at its inner atoms. They are the bulk material's, and lack a thin layer's confinement, though a monolayer's are those of the lone sheet. A crystal's have r²SCAN's shift from spin–orbit coupling, which nothing else has, and a glass's lie in the tails of its bands. Against 10 measured activation energies of H₂'s reaction with dangling bonds and of the H's loss, with zero-point terms, HSE06 was 0.35 eV off on average (16% of their size). That missed our marks, but beat predicting no change between like cases. The others' mean misses were: HISS 0.36 eV (17%), r²SCAN 0.39 eV (18%). At the Si and Ge of a channel, its barriers counted from H₂ in the gas were on average 0.33 eV too low (21%), and its energies to free an H atom 0.48 eV too high (18%). Some of the measured barriers count from H₂ dissolved in the oxide, which could move that first error by 0.1 eV (6%) either way. Those are all in Si, SiGe, SiC or SiO₂, and no other material's, passivant's or step's energy was checked. r²SCAN's anharmonic X–H stretches were on average 2.6% from 12 measured ones, some of them on free surfaces. That failed our check, as it did no better between like cases than predicting no change. Against 10 measured levels of dangling bonds at Si and SiC under SiO₂, HSE06 was 0.58 eV off on average (28% of the gap). That failed our check, as it did no better between like cases than predicting no change. On Si its +1/0 levels were on average 0.31 eV too low (28%), and its 0/−1 levels 0.13 eV too high (12%). On SiC those of a C adatom over a second-layer C, which may not be the measured centre, were 2.01 eV too high (62%). Against 46 measured levels of main-group defects in bulk crystals, placed in the middle of such stacks' channels, HSE06 gave a value for 43, and was 0.13 eV off on average (7% of the gap). That missed our marks, but beat predicting no change between like cases. Against 24 measured levels of transition metals placed likewise, HSE06 was 0.18 eV off on average (13% of the gap). That passed our check. Against 9 measured levels in insulators, which are less surely assigned, HSE06 gave a value for 7, and was 0.54 eV off on average (8% of the insulator's calculated gap), mostly too low. That missed our marks, but beat predicting no change between like cases. Against 36 measured valence offsets at insulators, HSE06 was 0.73 eV off on average (36% of their size), mostly too low. That missed our marks, but beat predicting no change between like cases. HSE06's isotropic hyperfine couplings were a median of 22% from 9 measured ones. That missed our marks, but beat predicting no change between like cases. For SiO₂ on Si(001) (model 3), the HSE06 barrier for holes from Si into amorphous SiO₂, as a mean over its interfaces, is 0.69 eV (15%) under the median of 4 laboratories' measurements. For SiO₂ on Si(001) (model 3), the HSE06 barrier for electrons from the valence edge of Si into amorphous SiO₂, as a mean over its interfaces, is 0.55 eV (13%) under the median of 2 laboratories' measurements. On SiO₂ on Si(001) (model 3): The disorder of so small a cell leaves a built-in field of about 0.5 V/nm in the film, in HSE06, which shifts its levels with depth."}, {"for": ["25%: a dangling bond on Si, backed by two Si and one Ge (a model of the Pb1 centre), with Si₀.₇₅Ge₀.₂₅"], "about": "Plane-wave PAW DFT, with waves that fade out about a cutoff of 510 eV and end at 561, the one k-point (¼, ¼, ¼) and 0.01 eV of Gaussian smearing. The meta-GGA r²SCAN and the screened hybrid HSE06 each relaxed all the atoms, at a fixed lattice. The learned potential PET-MAD proposed the forms. Each defect is in its lowest held charge, and a group such as OH is whole unless a note says otherwise. A layer's band edges are calculated apart, in the same functional on a k-mesh, and lined up by the potential at its inner atoms. They are the bulk material's, and lack a thin layer's confinement, though a monolayer's are those of the lone sheet. A crystal's have r²SCAN's shift from spin–orbit coupling, which nothing else has, and a glass's lie in the tails of its bands. Against 10 measured activation energies of H₂'s reaction with dangling bonds and of the H's loss, with zero-point terms, HSE06 was 0.35 eV off on average (16% of their size). That missed our marks, but beat predicting no change between like cases. The others' mean misses were: HISS 0.36 eV (17%), r²SCAN 0.39 eV (18%). At the Si and Ge of a channel, its barriers counted from H₂ in the gas were on average 0.33 eV too low (21%), and its energies to free an H atom 0.48 eV too high (18%). Some of the measured barriers count from H₂ dissolved in the oxide, which could move that first error by 0.1 eV (6%) either way. Those are all in Si, SiGe, SiC or SiO₂, and no other material's, passivant's or step's energy was checked. r²SCAN's anharmonic X–H stretches were on average 2.6% from 12 measured ones, some of them on free surfaces. That failed our check, as it did no better between like cases than predicting no change. Against 10 measured levels of dangling bonds at Si and SiC under SiO₂, HSE06 was 0.58 eV off on average (28% of the gap). That failed our check, as it did no better between like cases than predicting no change. On Si its +1/0 levels were on average 0.31 eV too low (28%), and its 0/−1 levels 0.13 eV too high (12%). On SiC those of a C adatom over a second-layer C, which may not be the measured centre, were 2.01 eV too high (62%). Against 46 measured levels of main-group defects in bulk crystals, placed in the middle of such stacks' channels, HSE06 gave a value for 43, and was 0.13 eV off on average (7% of the gap). That missed our marks, but beat predicting no change between like cases. Against 24 measured levels of transition metals placed likewise, HSE06 was 0.18 eV off on average (13% of the gap). That passed our check. Against 9 measured levels in insulators, which are less surely assigned, HSE06 gave a value for 7, and was 0.54 eV off on average (8% of the insulator's calculated gap), mostly too low. That missed our marks, but beat predicting no change between like cases. Against 36 measured valence offsets at insulators, HSE06 was 0.73 eV off on average (36% of their size), mostly too low. That missed our marks, but beat predicting no change between like cases. HSE06's isotropic hyperfine couplings were a median of 22% from 9 measured ones. That missed our marks, but beat predicting no change between like cases. On SiO₂ on strained Si₀.₇₅Ge₀.₂₅(001): The disorder of so small a cell leaves a built-in field of about 0.5 V/nm in the film, in HSE06, which shifts its levels with depth. The alloy's order has two planes of pure Si and two of half Ge in turn, which a trend with depth will follow. The three planes beside interface 2 have no Ge."}, {"for": ["50%: a dangling bond on Si, backed by two Si and one Ge (a model of the Pb1 centre), with Si₀.₅Ge₀.₅"], "about": "Plane-wave PAW DFT, with waves that fade out about a cutoff of 510 eV and end at 561, the one k-point (¼, ¼, ¼) and 0.01 eV of Gaussian smearing. The meta-GGA r²SCAN and the screened hybrid HSE06 each relaxed all the atoms, at a fixed lattice. The learned potential PET-MAD proposed the forms. Each defect is in its lowest held charge, and a group such as OH is whole unless a note says otherwise. A layer's band edges are calculated apart, in the same functional on a k-mesh, and lined up by the potential at its inner atoms. They are the bulk material's, and lack a thin layer's confinement, though a monolayer's are those of the lone sheet. A crystal's have r²SCAN's shift from spin–orbit coupling, which nothing else has, and a glass's lie in the tails of its bands. Against 10 measured activation energies of H₂'s reaction with dangling bonds and of the H's loss, with zero-point terms, HSE06 was 0.35 eV off on average (16% of their size). That missed our marks, but beat predicting no change between like cases. The others' mean misses were: HISS 0.36 eV (17%), r²SCAN 0.39 eV (18%). At the Si and Ge of a channel, its barriers counted from H₂ in the gas were on average 0.33 eV too low (21%), and its energies to free an H atom 0.48 eV too high (18%). Some of the measured barriers count from H₂ dissolved in the oxide, which could move that first error by 0.1 eV (6%) either way. Those are all in Si, SiGe, SiC or SiO₂, and no other material's, passivant's or step's energy was checked. r²SCAN's anharmonic X–H stretches were on average 2.6% from 12 measured ones, some of them on free surfaces. That failed our check, as it did no better between like cases than predicting no change. Against 10 measured levels of dangling bonds at Si and SiC under SiO₂, HSE06 was 0.58 eV off on average (28% of the gap). That failed our check, as it did no better between like cases than predicting no change. On Si its +1/0 levels were on average 0.31 eV too low (28%), and its 0/−1 levels 0.13 eV too high (12%). On SiC those of a C adatom over a second-layer C, which may not be the measured centre, were 2.01 eV too high (62%). Against 46 measured levels of main-group defects in bulk crystals, placed in the middle of such stacks' channels, HSE06 gave a value for 43, and was 0.13 eV off on average (7% of the gap). That missed our marks, but beat predicting no change between like cases. Against 24 measured levels of transition metals placed likewise, HSE06 was 0.18 eV off on average (13% of the gap). That passed our check. Against 9 measured levels in insulators, which are less surely assigned, HSE06 gave a value for 7, and was 0.54 eV off on average (8% of the insulator's calculated gap), mostly too low. That missed our marks, but beat predicting no change between like cases. Against 36 measured valence offsets at insulators, HSE06 was 0.73 eV off on average (36% of their size), mostly too low. That missed our marks, but beat predicting no change between like cases. HSE06's isotropic hyperfine couplings were a median of 22% from 9 measured ones. That missed our marks, but beat predicting no change between like cases. For SiO₂ on strained Si₀.₅Ge₀.₅(001), the HSE06 barrier for electrons from Si₀.₅Ge₀.₅ into amorphous SiO₂, as a mean over its interfaces, is 0.70 eV (23%) under one laboratory's measurement. On SiO₂ on strained Si₀.₅Ge₀.₅(001): The disorder of so small a cell leaves a built-in field of about 0.5 V/nm in the film, in HSE06, which shifts its levels with depth."}], "members": [{"member": "0%: a dangling bond on Si, backed by three Si (a model of the Pb1 centre), with Si", "HSE06": -1.05, "HISS": -1.12, "r²SCAN": -0.99}, {"member": "25%: a dangling bond on Si, backed by two Si and one Ge (a model of the Pb1 centre), with Si₀.₇₅Ge₀.₂₅", "HSE06": -1.06, "HISS": -1.13, "r²SCAN": -1.0}, {"member": "50%: a dangling bond on Si, backed by two Si and one Ge (a model of the Pb1 centre), with Si₀.₅Ge₀.₅", "HSE06": -1.06, "HISS": -1.13, "r²SCAN": -0.99}], "agreement": {"margin": 0.05, "all methods": {"on_each_member's_sign": {"agree": 3, "disagree": 0}, "on_each_pair's_order": {"agree": 0, "disagree": 0, "too_close_to_tell": 3}}, "HISS against HSE06": {"on_each_member's_sign": {"agree": 3, "disagree": 0}, "on_each_pair's_order": {"agree": 0, "disagree": 0, "too_close_to_tell": 3}, "mean_difference": -0.07, "mean_absolute_difference_as_percent_of_the_mean_size": 6.6, "mean_absolute_difference_in_changes_between_members_as_percent_of_their_mean_size": null}, "r²SCAN against HSE06": {"on_each_member's_sign": {"agree": 3, "disagree": 0}, "on_each_pair's_order": {"agree": 0, "disagree": 0, "too_close_to_tell": 3}, "mean_difference": 0.0633, "mean_absolute_difference_as_percent_of_the_mean_size": 6.0, "mean_absolute_difference_in_changes_between_members_as_percent_of_their_mean_size": null}}}]}